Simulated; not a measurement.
{"formula": "Cs2NpNb3O12", "space_group": "R-3m", "property": "band gap", "method": {"name": "HSE06, without phonons or spin–orbit coupling, but for the values that name the coupling", "program": "dft", "known_error": "In our three tests on gaps that end in an empty f level, HSE06 without spin–orbit coupling lay 0 to 1.1 eV above the measured optical gap."}, "notes": ["HSE06's band edges were sought on its k-mesh, at points where the ground state's bands lie at or near their edges, and where its own levels pointed to a narrower gap. So a place that symmetry doesn't fix is usually taken from those bands, and is only rough.", "The change that spin–orbit coupling makes to the gap is from HSE06 made self-consistent with it.", "Coordinates of k are in the reciprocal axes of the conventional cell."], "values": {"band_gap_eV": 2.55, "gap_type": "direct", "valence_top_at": "near k = (0.35, 0.35, 0)", "conduction_bottom_at": "near k = (0.35, 0.35, 0)", "least_direct_gap_eV": 2.55, "band_gap_with_spin_orbit_eV": 2.23, "least_direct_gap_with_spin_orbit_eV": 2.23}, "structure": {"cell": {"a": 7.417, "c": 18.822}, "sites": [["Cs", "6c", 0, 0, 0.3852], ["Np", "3a", 0, 0, 0], ["Nb", "9d", 0.5, 0, 0.5], ["O", "18h", 0.1242, 0.8758, 0.1845], ["O", "18h", 0.1271, 0.8729, 0.938]], "relaxed_in": "r²SCAN", "starting_structure": "a calculated one from the Alexandria database"}, "ground_state": {"method": "r²SCAN", "program": "dft", "energy_above_hull_meV_per_atom": 21, "band_gap_eV": 0.96, "band_gap_with_spin_orbit_eV": 0.79, "magnetic_order": "none"}, "notes_on_the_results": {"notes": ["The conduction bands are as low at Γ, to within 0.01 eV."]}, "run_times": {"this_property": ["HSE06 single point with band energies, 2 runs (18 atoms): 64 s (16 k-points, bands at 3 k-points) and 2.0 min (4×4×4 k-mesh, bands at 1 k-point) on 16 vCPUs (Intel Xeon).", "HSE06+SOC single point with band energies (18 atoms, 16 k-points, bands at 3 k-points): 5.3 min on 16 vCPUs (Intel Xeon).", "Together these used 2.2 vCPU-hours."]}}